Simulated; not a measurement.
{"material": "amorphous SiO₂/largely crystalline HfO₂ with an oxide layer of Cs, at 3.6×10¹⁴ cations/cm²", "family": "thinner and thicker dipole layers between amorphous silica and largely crystalline hafnia", "design": {"dopant": "Cs", "codopant": null, "share": 50, "cations": 4}, "added_cations_1e14_per_cm2": {"Cs": 3.63}, "method": "Learned potentials made this structure. NEP89 quenched the two films, and PET-MAD relaxed them, and then, with every mass set to 25 u, melted the middle of the stack at 5000 K, held it at 3200 K for 4.5 ps, cooled it to 1400 K in 9 ps and then to 100 K, and relaxed it. r²SCAN at 500 eV (PAW, Γ point, dipole correction) then relaxed it for up to 12 steps, towards 0.12 eV/Å. Atoms tagged 0 stayed where the potentials put them, and those tagged 2 moved as one body. The undoped stacks' and crystalline oxides' values were calculated beforehand in the DFT code, with the same PAW files. A threshold shift is the vacuum step of a blank, which is the same stack with a layer of HfO₂, less this stack's. The blank's layer has as many cations as this one. What HSE06 adds to the blank is taken from a blank with eight. No cell was tested for whether bonds still join the silica to the hafnia.", "check_against_measurements": "At this dose the method failed its check. With La, Al and Y, mean shifts from the blank were 0.165 V off, where predicting no shift gives 0.166, though the three came out in the measured order. From the stack with no layer, which wasn't the check's zero, they were 0.05 V off. The measured values were interpolated or scaled from other doses, and the other elements and quantities are unchecked at this one. No measured shift was compared for Cs.", "limits": "There is no silicon channel, gate metal or fixed charge, and the layer was put at the interface by hand. The potentials have no explicit long-range electrostatics. PET-MAD's energies favour large dipoles more than r²SCAN's do, so it probably exaggerates differences between layers. The slab's free faces can set its gap. The melt's height is fixed by an assumed volume for each oxide, which the added thickness mostly repeats.", "note": "This is one small glass. Its step scatters from glass to glass by 0.6 to 1.2 V, depending on the layer, so only the mean of many is a prediction. A state's shares are as the DFT code divides it among the atoms, and another division would give other shares.", "zero_of_the_shifts": "The blank only adds HfO₂ to HfO₂, which should shift nothing, yet its vacuum step lies 0.21 ± 0.05 V from that of the stack with no layer, for an unknown cause. So the zero of these shifts is unsure by about that much, and those from the blank were mostly more negative than the measured ones.", "threshold_shift_of_all_cells_V": {"mean": -1.535, "standard_error": 0.116, "cells": 126, "mean_from_the_stack_with_no_layer": -1.317}, "r2SCAN": {"vacuum_step_hafnia_less_silica_eV": 0.852, "slab_gap_eV": 3.44, "highest_filled_state_shares": {"Si": 0.0, "O": 0.94, "Hf": 0.05, "Cs": 0.01}, "lowest_empty_state_shares": {"Si": 0.26, "O": 0.72, "Hf": 0.0, "Cs": 0.02}, "threshold_shift_V": -2.677, "largest_force_left_eV_per_angstrom": 0.103, "dopants": {"Cs": {"effective_coordination_number": 6.46, "oxygen_bond_angstrom": 3.122, "share_of_its_oxygens_on_Si": 0.75, "share_of_its_oxygens_on_Hf": 0.36}}, "Si_O_Si_bridges": 45, "oxygens_on_one_Si": 6, "O_O_bonds": 0}, "structure_from_the_learned_potentials": {"cell_angstrom": [10.5, 10.5, 29.0], "elements": "Si O Si O O O O O O Si O O Si O O O Si O O O Si O O O Si O O O O O Si O Si Si Si Si Si Si O O O O O Si Si O O O Si O O Si O Si Si O O Si O Si O O O O Si O O O O O Si O O Hf O O O O O O O O Hf Hf O Hf O O Hf O O O O O O O O O Hf Hf Hf Hf Hf Hf Hf O Hf O O O O O Hf Hf Hf Hf O O O Hf O O O Hf O O O Hf O O O O O Hf Hf O O O O Hf O Hf O O Cs Cs Cs O O Cs", "tags": "001010011000010001111111000001010000111000110110110101100110010001101110211221221112112121212112221212111221111211212211222211222212122112121221111111", "positions_angstrom": [[4.132, 8.754, 6.162], [2.688, 8.373, 5.461], [1.368, 6.774, 11.938], [7.721, 10.191, 6.524], [5.728, 7.025, 11.767], [3.812, 10.216, 6.77], [1.936, 1.716, 6.281], [4.112, 3.302, 10.331], [3.043, 6.614, 12.285], [5.612, 3.394, 6.874], [0.353, 2.418, 8.371], [10.269, 0.332, 6.877], [8.254, 7.881, 8.698], [9.405, 2.748, 10.557], [8.756, 3.938, 8.133], [3.432, 5.638, 8.581], [9.342, 2.672, 8.964], [1.978, 2.034, 10.86], [9.312, 3.613, 13.011], [8.151, 1.297, 12.437], [4.179, 7.553, 11.579], [6.425, 2.556, 11.063], [6.357, 1.96, 16.27], [1.387, 6.546, 10.263], [0.407, 1.832, 6.832], [3.043, 1.366, 8.55], [9.001, 9.326, 8.681], [4.945, 4.82, 6.451], [0.233, 7.231, 5.782], [1.771, 4.918, 15.418], [9.237, 6.753, 6.221], [3.663, 7.774, 10.033], [8.638, 3.799, 6.506], [2.546, 6.866, 9.206], [3.883, 5.871, 7.026], [1.753, 7.31, 6.308], [9.502, 5.227, 13.175], [6.036, 3.19, 15.279], [4.243, 8.997, 12.326], [9.83, 2.774, 6.005], [2.514, 5.866, 6.13], [5.71, 3.415, 8.479], [0.21, 1.377, 12.513], [1.788, 1.825, 12.473], [7.04, 8.724, 6.304], [6.617, 2.955, 13.746], [2.797, 0.573, 12.886], [8.46, 1.379, 8.486], [5.694, 3.615, 10.079], [0.866, 8.174, 12.429], [4.424, 7.41, 7.051], [7.079, 6.278, 11.189], [5.634, 8.903, 5.5], [6.633, 1.907, 12.546], [9.414, 2.287, 12.133], [9.16, 6.843, 7.844], [8.917, 5.226, 5.793], [3.36, 1.895, 10.049], [7.869, 7.301, 10.156], [3.354, 1.25, 6.982], [6.888, 8.104, 7.826], [0.393, 5.557, 12.398], [7.098, 3.296, 6.209], [4.581, 2.198, 6.47], [8.854, 0.055, 7.636], [2.124, 3.058, 13.364], [4.167, 0.616, 10.667], [1.863, 7.658, 7.928], [8.163, 5.909, 12.353], [6.42, 5.025, 10.387], [4.205, 0.096, 12.203], [8.114, 7.74, 5.558], [9.111, 1.568, 23.485], [7.106, 4.986, 17.753], [8.011, 4.959, 19.874], [6.302, 1.566, 23.535], [9.112, 5.071, 23.483], [7.846, 8.68, 19.888], [1.372, 3.317, 21.724], [3.868, 8.567, 23.486], [8.193, 3.239, 17.944], [10.316, 1.483, 19.11], [1.589, 6.77, 19.31], [10.406, 10.315, 23.112], [10.275, 8.381, 19.174], [3.88, 3.309, 19.329], [3.862, 1.573, 23.481], [4.82, 9.258, 18.204], [7.74, 1.568, 22.012], [8.968, 5.969, 17.51], [3.903, 6.816, 21.526], [2.197, 10.466, 17.896], [9.118, 8.569, 23.486], [6.806, 6.825, 18.489], [0.316, 3.715, 17.729], [3.859, 5.071, 23.487], [6.301, 5.066, 23.536], [3.897, 3.324, 21.526], [6.611, 8.71, 17.782], [5.156, 6.818, 23.112], [9.199, 10.255, 19.436], [2.491, 5.069, 22.01], [9.553, 3.563, 19.381], [8.859, 6.877, 19.401], [3.554, 10.25, 19.294], [6.622, 3.318, 21.722], [10.409, 6.818, 23.108], [6.602, 4.605, 15.865], [6.585, 8.298, 15.978], [7.914, 1.497, 19.942], [2.566, 1.717, 19.846], [9.148, 3.316, 21.529], [0.17, 5.35, 16.512], [2.552, 3.184, 15.336], [7.739, 5.068, 22.012], [6.731, 1.765, 18.253], [9.151, 10.316, 21.528], [1.053, 5.068, 23.533], [4.975, 1.38, 19.132], [1.434, 1.79, 17.889], [1.052, 1.567, 23.539], [6.308, 8.569, 23.538], [6.626, 10.317, 21.72], [5.152, 3.318, 23.11], [7.823, 10.435, 17.902], [4.466, 3.397, 15.035], [6.627, 6.819, 21.725], [5.159, 10.316, 23.11], [1.376, 10.318, 21.724], [3.902, 10.314, 21.529], [0.004, 5.534, 19.666], [9.152, 6.819, 21.526], [5.676, 3.793, 18.578], [2.495, 8.569, 22.012], [2.488, 1.568, 22.013], [3.003, 3.066, 17.539], [1.343, 6.714, 17.378], [1.378, 6.82, 21.718], [2.744, 5.082, 19.787], [10.402, 3.316, 23.112], [9.593, 5.649, 14.716], [7.744, 8.568, 22.013], [1.059, 8.566, 23.535], [2.557, 8.497, 19.907], [4.348, 6.594, 15.283], [1.536, 9.298, 15.268], [8.209, 8.831, 13.845], [5.567, 0.706, 12.839], [1.346, 1.7, 15.9], [0.952, 9.801, 10.16]]}, "structure_after_r2SCAN": {"cell_angstrom": [10.5, 10.5, 29.0], "elements": "Si O Si O O O O O O Si O O Si O O O Si O O O Si O O O Si O O O O O Si O Si Si Si Si Si Si O O O O O Si Si O O O Si O O Si O Si Si O O Si O Si O O O O Si O O O O O Si O O Hf O O O O O O O O Hf Hf O Hf O O Hf O O O O O O O O O Hf Hf Hf Hf Hf Hf Hf O Hf O O O O O Hf Hf Hf Hf O O O Hf O O O Hf O O O Hf O O O O O Hf Hf O O O O Hf O Hf O O Cs Cs Cs O O Cs", "tags": "001010011000010001111111000001010000111000110110110101100110010001101110211221221112112121212112221212111221111211212211222211222212122112121221111111", "positions_angstrom": [[4.132, 8.754, 6.162], [2.688, 8.373, 5.461], [1.301, 6.855, 11.904], [7.721, 10.191, 6.524], [5.646, 7.154, 11.726], [3.812, 10.216, 6.77], [1.936, 1.716, 6.281], [4.015, 3.362, 10.285], [2.968, 6.7, 12.276], [5.612, 3.394, 6.874], [0.353, 2.418, 8.371], [10.269, 0.332, 6.877], [8.254, 7.881, 8.698], [9.336, 2.79, 10.555], [8.756, 3.938, 8.133], [3.432, 5.638, 8.581], [9.342, 2.672, 8.964], [1.873, 2.046, 10.785], [9.26, 3.743, 13.013], [8.024, 1.487, 12.532], [4.091, 7.66, 11.588], [6.355, 2.586, 10.982], [5.876, 2.5, 16.017], [1.373, 6.547, 10.239], [0.407, 1.832, 6.832], [3.043, 1.366, 8.55], [9.001, 9.326, 8.681], [4.945, 4.82, 6.451], [0.233, 7.231, 5.782], [1.344, 5.38, 15.156], [9.237, 6.753, 6.221], [3.622, 7.826, 10.016], [8.638, 3.799, 6.506], [2.546, 6.866, 9.206], [3.883, 5.871, 7.026], [1.753, 7.31, 6.308], [9.35, 5.372, 13.096], [5.654, 3.719, 14.994], [4.14, 9.112, 12.328], [9.83, 2.774, 6.005], [2.514, 5.866, 6.13], [5.71, 3.415, 8.479], [0.107, 1.454, 12.495], [1.672, 1.95, 12.412], [7.04, 8.724, 6.304], [6.325, 3.314, 13.526], [2.716, 0.754, 12.908], [8.46, 1.379, 8.486], [5.6, 3.665, 10.059], [0.842, 8.294, 12.315], [4.424, 7.41, 7.051], [6.938, 6.341, 11.134], [5.634, 8.903, 5.5], [6.5, 2.084, 12.532], [9.323, 2.4, 12.161], [9.16, 6.843, 7.844], [8.917, 5.226, 5.793], [3.29, 1.936, 10.044], [7.801, 7.33, 10.13], [3.354, 1.25, 6.982], [6.888, 8.104, 7.826], [0.248, 5.707, 12.339], [7.098, 3.296, 6.209], [4.581, 2.198, 6.47], [8.854, 0.055, 7.636], [1.935, 3.306, 13.126], [4.099, 0.689, 10.699], [1.863, 7.658, 7.928], [8.015, 5.923, 12.244], [6.24, 5.115, 10.336], [4.117, 0.22, 12.253], [8.114, 7.74, 5.558], [8.607, 2.17, 23.197], [6.692, 5.554, 17.43], [7.542, 5.539, 19.559], [5.798, 2.168, 23.247], [8.608, 5.673, 23.194], [7.335, 9.26, 19.599], [0.868, 3.919, 21.435], [3.363, 9.169, 23.198], [7.755, 3.809, 17.628], [9.85, 2.005, 18.823], [1.16, 7.327, 19.069], [9.902, 10.917, 22.824], [9.746, 9.013, 18.82], [3.443, 3.886, 19.055], [3.358, 2.175, 23.193], [4.332, 9.793, 17.967], [7.235, 2.17, 21.724], [8.554, 6.545, 17.198], [3.399, 7.418, 21.238], [1.756, 11.024, 17.625], [8.614, 9.171, 23.198], [6.374, 7.402, 18.152], [-0.101, 4.237, 17.563], [3.355, 5.673, 23.198], [5.797, 5.668, 23.248], [3.393, 3.926, 21.238], [6.135, 9.309, 17.532], [4.652, 7.419, 22.824], [8.719, 10.819, 19.157], [1.987, 5.67, 21.722], [9.039, 4.073, 19.135], [8.386, 7.463, 19.101], [3.087, 10.827, 19.038], [6.118, 3.92, 21.434], [9.905, 7.419, 22.819], [6.264, 5.133, 15.528], [6.087, 8.934, 15.712], [7.468, 2.178, 19.657], [2.087, 2.314, 19.555], [8.644, 3.918, 21.24], [-0.191, 5.842, 16.37], [2.201, 3.687, 15.111], [7.235, 5.67, 21.724], [6.262, 2.365, 17.987], [8.647, 10.918, 21.24], [0.548, 5.67, 23.245], [4.508, 1.979, 18.878], [0.989, 2.345, 17.637], [0.548, 2.168, 23.251], [5.804, 9.171, 23.249], [6.121, 10.918, 21.432], [4.648, 3.92, 22.822], [7.32, 11.039, 17.655], [4.106, 3.999, 14.712], [6.123, 7.421, 21.437], [4.655, 10.918, 22.822], [0.871, 10.92, 21.436], [3.398, 10.916, 21.241], [-0.463, 6.143, 19.355], [8.648, 7.421, 21.238], [5.215, 4.401, 18.254], [1.99, 9.171, 21.724], [1.984, 2.17, 21.724], [2.583, 3.624, 17.252], [0.989, 7.264, 17.12], [0.874, 7.421, 21.43], [2.289, 5.664, 19.488], [9.898, 3.918, 22.824], [9.263, 5.969, 14.566], [7.24, 9.17, 21.725], [0.555, 9.168, 23.247], [2.053, 9.103, 19.628], [3.805, 7.145, 15.375], [0.921, 9.78, 15.181], [7.838, 8.881, 13.701], [5.472, 0.858, 12.872], [0.926, 2.248, 15.645], [0.965, 9.843, 10.103]]}, "run_times": ["melt and quench of 2 cells with the learned potential PET-MAD, 64 runs (150 atoms): 2,106 to 4,467 s each on 4 vCPUs (AMD EPYC, Intel Xeon).", "r²SCAN relaxation, 127 runs (150 atoms): 109 to 1,030 s each on 16 vCPUs (AMD EPYC, Intel Xeon).", "HSE06 single point, 4 runs (150 atoms): 405 to 669 s each on 16 vCPUs (AMD EPYC, Intel Xeon)."]}